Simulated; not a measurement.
{"formula": "MgAg", "space_group": "Pm-3m", "property": "relaxed structure and ground state", "method": {"name": "r²SCAN0", "program": "dft", "in_general": "The crystal is relaxed with density functional theory in a plane-wave PAW code, using r²SCAN0, a hybrid of r²SCAN with a quarter of exact exchange, with spin. DFT starts from a learned potential's guess (PET-MAD or PET-OMat) where that lies near the starting structure, and from the starting structure too where the guess goes far. A few collinear magnetic orders are tried wherever a moment survives, and the relaxation keeps the starting symmetry unless such an order lowers it. All this is at 0 K, for perfectly ordered crystals, without zero-point energy, spin–orbit coupling, a Hubbard U or long-range dispersion forces. Here r²SCAN relaxes each crystal first and searches its magnetic orders. r²SCAN0 then relaxes it again on a coarser k-mesh, and its energy is corrected to the usual mesh by the change that r²SCAN shows between the two. In HSE06, where we tested it, that leaves an error of about 2 meV per atom in an insulator, and up to 20 in a metal. Where both functionals give a crystal no moments and a gap of over 0.15 eV, and r²SCAN shows that the coarser mesh displaces its structure, that is corrected in the same way."}, "notes": ["r²SCAN0 began from r²SCAN's result, and ran on a coarser k-mesh. Its energy is corrected to the usual mesh by the change that r²SCAN shows between the two, which in a metal leaves it uncertain by 5 to 20 meV per atom."], "structure": {"cell": {"a": 3.308}, "sites": [["Mg", "1a", 0, 0, 0], ["Ag", "1b", 0.5, 0.5, 0.5]], "relaxed_in": "r²SCAN0", "starting_structure": "a measured one from the Crystallography Open Database", "before_relaxation": {"space_group": "Pm-3m", "cell": {"a": 3.311}, "sites": [["Mg", "1a", 0, 0, 0], ["Ag", "1b", 0.5, 0.5, 0.5]]}}, "values": {"volume_Å3_per_atom": 18.09, "density_g_per_cm3": 6.07, "formation_energy_eV_per_atom": -0.216, "band_gap_eV": 0.0, "magnetic_order": "none"}, "measured": ["Measured at an unlisted temperature: a = 3.311 Å (Matsuo et al., Scripta Metallurgica, 1978; COD 1509456). The relaxed volume is 0.3% smaller."], "notes_on_the_results": {"notes": ["Relaxed MgAg: space group Pm-3m, 2 atoms in the primitive cell, 18.09 Å³ per atom, 6.07 g/cm³", "Neighbours: Mg has 8 Ag at 2.86 Å and 6 Mg at 3.31 Å. Ag has 8 Mg at 2.86 Å and 6 Ag at 3.31 Å.", "Formation energy: −0.216 eV per atom, from hcp Mg (space group P6_3/mmc) and fcc Ag (space group Fm-3m).", "Magnetism: no moments. No lower state with moments came from a search in r²SCAN.", "r²SCAN had relaxed the crystal to 18.03 Å³ per atom.", "Band gap (r²SCAN0): none, so it is a metal."]}, "run_times": {"this_calculation": ["The learned potential PET-MAD, first guess at the structure, which DFT may not use (2 atoms): 14 s on 4 vCPUs (Intel Xeon).", "r²SCAN single point, 6 runs (2 atoms): from 1 s (1,458 k-points, light settings) to 5 s (256 k-points, spin-polarised) on 4 vCPUs, summing to 19 s.", "r²SCAN relaxation, 2 runs (2 atoms, 4 steps): 6 s (2,916 k-points) and 8 s (5,488 k-points) on 4 vCPUs (AMD EPYC).", "r²SCAN0 relaxation (2 atoms, 1,372 k-points, 4 steps): 40 s on 16 vCPUs (AMD EPYC).", "Together these used 14 vCPU-minutes."]}}